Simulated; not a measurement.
{"formula": "ZnCoO3", "space_group": "C2/c", "property": "relaxed structure and formation energy", "method": {"name": "r²SCAN+U (U = 2.3 eV on Co)", "program": "dft", "known_error": "On oxides and halides with a U in our tests, it missed measured formation enthalpies by 0.03 eV per atom and volumes by 1% on average. Its competing phases and elements may have used one too. Put on one zero, their energies agreed within 0.13 meV per atom in nine of ten, but about one magnetic run in fifty ended in another state."}, "notes": ["A learned potential took the relaxation's first steps, and DFT finished it. No distortion of lower symmetry was looked for, except any that an order of spins or orbitals brings, so the crystal may be unstable against one.", "The hull is built from a list of measured and predicted phases of these elements, in the same method. Most of those were relaxed by a learned potential and then loosely by DFT, which in a few left the potential's cell as it was.", "The energies of the metals with a U, and of O₂, F₂ and Cl₂, each have a shift that is fitted to measured formation enthalpies.", "A label such as Co1 counts that element's sites, in the structure's order.", "The formation energy is relative to hcp Zn, Co's fitted energy and O₂'s fitted energy.", "The relaxed crystal is itself among the listed phases, one from the Materials Project.", "In our tests on oxides, the gap in r²SCAN with a U missed measured ones by 0.5 eV on average, and was about as often too wide as too narrow.", "r²SCAN+U can choose the wrong magnetic order, or give one to a crystal that really has none."], "caution": "Some of these results are doubtful; see the notes after them.", "values": {"formation_energy_eV_per_atom": -1.185, "energy_above_hull_meV_per_atom": 164, "band_gap_eV": 0.81, "gap_is_direct": false, "least_direct_gap_eV": 0.83, "density_g_per_cm3": 5.73, "volume_Å3_per_atom": 9.99, "magnetic_order": "antiferromagnetic", "kind_of_order_is_decided_in_this_method": true, "net_moment_μB_per_formula_unit": 0.0, "dimensions_of_bonding": 3, "is_polar": false, "nearest_neighbours_Å": {"Co–O": 1.79, "Zn–O": 1.91}, "neighbours": {"Zn": "4 O (2 at 1.91, 1 at 1.93 and 1 at 2.01 Å) [ZnO₄ tetrahedron, angles 101 to 119°]", "Co1": "6 O (2 at 1.80 and 4 at 1.93 Å) [CoO₆ octahedron, angles 81 to 101°]", "Co2": "6 O (2 at 1.79, 2 at 1.88 and 2 at 1.93 Å) [CoO₆ octahedron, angles 79 to 98°]", "O1": "3 Co at 1.93 Å and 1 Zn at 2.01 Å", "O2": "2 Co at 1.80 and 1.88 Å and 1 Zn at 1.91 Å", "O3": "1 Co at 1.79 Å and 2 Zn at 1.91 and 1.93 Å"}, "shortest_distances_of_other_pairs_Å": {"Co–Co": 2.88, "Zn–Zn": 2.99, "Zn–Co": 3.19}, "lowest_mixture_of_other_formulas": [{"formula": "ZnCo2O4", "space_group": "Fd-3m", "share_of_atoms": 0.7, "formation_energy_eV_per_atom": -1.439, "structure_is_from": "the Materials Project"}, {"formula": "ZnO", "space_group": "P6_3mc", "share_of_atoms": 0.2, "formation_energy_eV_per_atom": -1.71, "structure_is_from": "the Materials Project"}, {"formula": "O2", "share_of_atoms": 0.1}], "energy_above_that_mixture_meV_per_atom": 164}, "structure": {"cell": {"a": 9.436, "b": 8.481, "c": 5.037, "beta": 97.37}, "sites": [["Zn", "8f", 0.1846, 0.0947, 0.3048], ["Co", "4e", 0, 0.411, 0.25], ["Co", "4e", 0, 0.7542, 0.25], ["O", "8f", 0.1018, 0.418, 0.6086], ["O", "8f", 0.1023, 0.2671, 0.0946], ["O", "8f", 0.1272, 0.1075, 0.6535]], "relaxed_in": "r²SCAN+U (U = 2.3 eV on Co)", "before_relaxation": {"source": "a calculated one from the Materials Project", "space_group": "C2/c", "cell": {"a": 9.553, "b": 8.582, "c": 5.091, "beta": 97.04}, "sites": [["Zn", "8f", 0.1847, 0.0963, 0.3012], ["Co", "4e", 0, 0.4114, 0.25], ["Co", "4e", 0, 0.7541, 0.25], ["O", "8f", 0.1013, 0.4177, 0.6075], ["O", "8f", 0.1017, 0.2686, 0.0919], ["O", "8f", 0.1272, 0.1075, 0.6523]]}}, "notes_on_the_results": {"notes": ["Through its 4 O, Zn shares corners with 2 Zn (Zn–O–Zn 102°) and 7 Co. Through its 6 O, Co1 shares edges with 5 Co, and corners with 6 Zn. Through its 6 O, Co2 shares edges with 3 Co, and corners with 8 Zn.", "Another structure of this formula, one from the Materials Project in space group P-1, lies 22 meV per atom below the crystal. That structure has a formation energy of −1.207 eV per atom and 9.5 Å³ per atom, and is listed with 10 atoms in its primitive cell. On its own mesh of k-points, that structure's gap is 1.3 eV in r²SCAN+U (a full calculation may find another magnetic order, and a gap that differs by about 1 eV).", "Occupations of the d shells' natural orbitals, out of 1 for each spin, with U = 2.3 eV on Co: Co1, majority 1.00, 0.99 × 2, 0.54, 0.49 and minority 0.99 × 2, 0.49, 0.33, 0.29; Co2, majority 0.99 × 3, 0.50, 0.48 and minority 0.99 × 2, 0.42, 0.39, 0.33.", "The electrons with a U may settle in several states, and this is the lowest that a search found in this cell.", "The band gap is indirect, from a point near k = (0, 0.47, 0) to the zone-boundary point k = (1, 0, 0). The least direct gap lies at the zone-boundary point k = (1, 0, 0). Here k is in the reciprocal axes of the conventional cell."]}, "run_times": {"relaxation_and_ground_state": ["r²SCAN+U single point, 19 runs (20 atoms): from 11 s to 2.0 min (both of those: 48 k-points, spin-polarised) on 4 vCPUs, summing to 15 min.", "r²SCAN+U single point, 34 runs (spin-polarised): from 9 s (20 atoms, 96 k-points, light settings) to 94 s (20 atoms, 128 k-points, light settings) on 16 vCPUs (AMD EPYC), summing to 17 min.", "r²SCAN+U search for the lowest filling of the orbitals, 3 runs (20 atoms, 12 k-points, spin-polarised, light settings): 15 s to 3.0 min each on 4 vCPUs, summing to 5.2 min.", "r²SCAN+U single point (20 atoms, 48 k-points, spin-polarised): 34 s on 4 vCPUs (AMD EPYC 9R45).", "r²SCAN+U relaxation, 3 runs (20 atoms): from 22 s (90 k-points, 7 steps) to 42 s (224 k-points, 3 steps) on 4 vCPUs, summing to 1.8 min.", "r²SCAN+U relaxation, 8 runs (spin-polarised): from 26 s (20 atoms, 90 k-points, 6 steps) to 4.5 min (20 atoms, 180 k-points, 15 steps) on 16 vCPUs, summing to 14 min.", "r²SCAN+U single point with band energies, 2 runs (20 atoms, 192 k-points, spin-polarised): 22 s (bands at 15 k-points) and 46 s (bands at 190 k-points) on 16 vCPUs (AMD EPYC).", "Together these used 9.9 vCPU-hours."]}}